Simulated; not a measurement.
{"material": "amorphous SiO₂/largely crystalline HfO₂ with an oxide layer of 50% Ce and 50% Nb", "family": "dipole layers between amorphous silica and largely crystalline hafnia", "design": {"dopant": "Nb", "codopant": "Ce", "share": 50}, "added_cations_1e14_per_cm2": {"Ce": 3.63, "Nb": 3.63}, "method": "Learned potentials made this structure. NEP89 quenched the two films, and PET-MAD relaxed them, and then, with every mass set to 25 u, melted the middle of the stack at 5000 K, held it at 3200 K for 4.5 ps, cooled it to 1400 K in 9 ps and then to 100 K, and relaxed it. r²SCAN at 500 eV (PAW, Γ point, dipole correction) then relaxed it for up to 12 steps, towards 0.12 eV/Å. Atoms tagged 0 stayed where the potentials put them, and those tagged 2 moved as one body. The undoped stacks' and crystalline oxides' values were calculated beforehand in the DFT code, with the same PAW files. A threshold shift is the vacuum step of a blank, which is the same stack with a layer of HfO₂, less this stack's.", "check_against_measurements": "This method missed its check: for six elements, differences between mean shifts were 0.32 V off, where 0.25 was allowed and predicting no change gives 0.44. That supports a large change's direction, and not its size. The other quantities are unchecked. No measured shift was compared for Ce. No measured shift was compared for Nb.", "limits": "There is no silicon channel, gate metal or fixed charge, and the layer was put at the interface by hand. The potentials have no explicit long-range electrostatics. PET-MAD's energies favour large dipoles more than r²SCAN's do, so it probably exaggerates differences between layers. The slab's free faces can set its gap. The melt's height is fixed by an assumed volume for each oxide, which the added thickness mostly repeats.", "note": "This is one small glass. Its step scatters from glass to glass by 0.6 to 1.2 V, depending on the layer, so only the mean of many is a prediction. A state's shares are as the DFT code divides it among the atoms, and another division would give other shares.", "zero_of_the_shifts": "The blank only adds HfO₂ to HfO₂, which should shift nothing, yet its vacuum step lies 0.26 ± 0.05 V from that of the stack with no layer, for an unknown cause. So the zero of these shifts is unsure by about that much, and those from the blank were mostly more negative than the measured ones.", "threshold_shift_of_all_cells_V": {"mean": -0.477, "standard_error": 0.052, "cells": 123, "mean_from_the_stack_with_no_layer": -0.204}, "r2SCAN": {"vacuum_step_hafnia_less_silica_eV": -0.989, "slab_gap_eV": 1.962, "highest_filled_state_shares": {"Si": 0.0, "O": 0.93, "Hf": 0.04, "Ce": 0.01, "Nb": 0.02}, "lowest_empty_state_shares": {"Si": 0.0, "O": 0.04, "Hf": 0.0, "Ce": 0.96, "Nb": 0.0}, "threshold_shift_V": -0.555, "largest_force_left_eV_per_angstrom": 0.104, "dopants": {"Ce": {"effective_coordination_number": 5.32, "oxygen_bond_angstrom": 2.23, "share_of_its_oxygens_on_Si": 0.11, "share_of_its_oxygens_on_Hf": 0.72}, "Nb": {"effective_coordination_number": 5.17, "oxygen_bond_angstrom": 1.946, "share_of_its_oxygens_on_Si": 0.05, "share_of_its_oxygens_on_Hf": 0.86}}, "Si_O_Si_bridges": 47, "oxygens_on_one_Si": 2, "O_O_bonds": 0}, "structure_from_the_learned_potentials": {"cell_angstrom": [10.5, 10.5, 30.0], "elements": "Si O Si Si Si O O O O Si O O Si O O O O O Si O O Si O O Si Si O Si O Si O O O O Si O O Si O Si O O O Si Si O Si Si Si O Si O O O Si O O O O O O O O Si O O O O O Si O O Hf O Hf O O O O O O Hf O O O Hf Hf O Hf O O Hf Hf Hf O O Hf O Hf O O Hf Hf Hf O Hf O O O Hf O O Hf Hf Hf O O O O O O Hf O O Hf O O O O O O O O O O Hf O O Hf Hf O O O O O Ce O O Nb O O Nb O O Nb O O O O O Nb Ce O O Ce O O O O Ce", "tags": "00001001110001000001110011011001110110111000011011000011100110111100100022121212221221212222211121112112212222112212212112211122222111111211111111111111111111111111111111", "positions_angstrom": [[8.664, 9.329, 6.406], [10.185, 8.838, 6.345], [7.684, 6.596, 6.259], [7.259, 2.282, 8.685], [8.934, 8.614, 11.183], [2.057, 10.131, 6.327], [5.978, 1.662, 7.891], [2.696, 5.703, 11.576], [4.569, 7.511, 12.084], [2.796, 2.382, 9.251], [9.453, 3.037, 5.412], [3.985, 9.291, 7.802], [4.941, 5.082, 6.432], [10.28, 0.206, 9.414], [10.035, 4.465, 7.661], [1.264, 8.725, 8.391], [8.048, 9.364, 7.926], [1.68, 3.224, 8.458], [7.469, 8.053, 8.726], [3.521, 9.843, 12.771], [3.584, 7.31, 9.661], [1.951, 9.969, 12.409], [6.226, 5.941, 5.916], [8.746, 0.332, 5.796], [5.256, 4.372, 9.361], [3.99, 6.465, 11.001], [8.416, 2.32, 7.57], [9.259, 0.904, 10.49], [4.159, 3.195, 9.492], [5.539, 1.998, 6.346], [4.389, 0.881, 6.075], [4.068, 7.665, 15.617], [0.59, 5.019, 10.163], [7.862, 1.423, 9.9], [3.386, 0.126, 7.117], [2.209, 2.046, 10.704], [9.147, 3.78, 15.732], [2.026, 5.938, 6.28], [8.873, 10.202, 11.524], [4.791, 9.133, 11.983], [6.742, 3.71, 9.272], [6.88, 1.986, 5.423], [7.811, 8.13, 5.658], [4.512, 8.522, 9.104], [0.859, 4.606, 8.575], [10.064, 2.074, 11.241], [1.075, 2.218, 11.835], [1.22, 8.806, 6.769], [1.17, 5.205, 11.709], [5.129, 5.364, 10.627], [9.922, 4.499, 6.032], [8.8, 5.603, 5.637], [1.813, 5.718, 7.881], [5.887, 7.891, 8.585], [10.436, 7.665, 13.407], [5.943, 0.182, 18.942], [6.172, 9.594, 12.627], [4.932, 5.23, 8.036], [3.539, 5.602, 5.814], [1.842, 9.763, 10.793], [0.438, 6.242, 12.766], [0.9, 5.006, 5.516], [4.76, 9.512, 10.382], [0.712, 9.392, 9.714], [7.724, 8.072, 10.304], [10.283, 8.248, 10.388], [4.967, 3.49, 6.122], [1.839, 7.519, 6.027], [4.32, 5.141, 16.282], [8.409, 1.913, 5.999], [7.998, 6.759, 7.874], [3.024, 1.074, 8.36], [6.246, 5.238, 23.062], [7.358, 3.488, 22.771], [4.553, 10.492, 20.418], [10.079, 10.486, 22.574], [0.742, 5.213, 20.995], [7.688, 1.739, 24.585], [3.486, 1.725, 20.483], [4.879, 1.736, 24.537], [10.078, 3.481, 22.57], [3.582, 10.485, 24.16], [3.322, 10.366, 18.674], [2.11, 10.485, 22.768], [7.359, 10.49, 22.772], [9.91, 3.398, 20.546], [0.994, 1.735, 23.051], [6.084, 5.153, 20.824], [0.996, 8.735, 23.053], [2.437, 8.736, 24.583], [2.437, 1.738, 24.577], [8.834, 3.485, 24.158], [0.996, 5.234, 23.052], [9.891, 0.017, 20.432], [5.963, 10.15, 15.488], [6.628, 6.844, 19.126], [6.247, 8.74, 23.06], [1.144, 3.729, 12.42], [10.026, 6.961, 20.402], [7.067, 1.99, 17.147], [4.83, 10.488, 22.577], [4.8, 6.949, 20.333], [10.496, 4.227, 17.198], [8.833, 10.488, 24.16], [7.69, 5.236, 24.588], [5.169, 3.459, 16.978], [10.131, 1.736, 24.53], [4.88, 5.237, 24.536], [2.108, 6.985, 22.77], [6.243, 1.739, 23.061], [3.4, 8.612, 20.389], [8.237, 1.079, 14.477], [3.582, 6.984, 24.162], [3.58, 3.485, 24.16], [7.161, 8.938, 18.919], [10.077, 6.984, 22.57], [4.88, 8.735, 24.533], [10.488, 8.612, 17.945], [2.437, 5.235, 24.582], [7.937, 8.156, 17.052], [6.009, 1.732, 20.934], [8.836, 6.986, 24.161], [7.69, 8.742, 24.587], [8.674, 1.738, 20.738], [4.667, 3.4, 20.524], [0.629, 1.736, 20.964], [4.829, 6.986, 22.577], [10.132, 5.234, 24.527], [4.829, 3.486, 22.578], [2.109, 3.487, 22.765], [10.132, 8.731, 24.529], [8.706, 8.471, 20.255], [0.674, 8.796, 20.882], [3.605, 5.246, 20.888], [0.887, 0.081, 19.046], [2.772, 6.515, 16.721], [8.724, 5.292, 20.592], [7.358, 6.989, 22.777], [7.338, 1.702, 19.225], [2.221, 5.179, 19.46], [0.79, 3.654, 19.122], [6.886, 7.474, 14.567], [8.701, 3.462, 18.782], [6.099, 3.44, 19.01], [0.77, 2.397, 16.912], [7.528, 9.427, 14.264], [1.368, 0.946, 12.82], [5.444, 8.537, 17.737], [7.384, 5.06, 19.174], [5.94, 8.759, 20.792], [4.003, 1.812, 16.829], [9.742, 7.459, 16.851], [1.06, 8.805, 13.109], [2.388, 8.488, 17.296], [1.902, 8.947, 19.083], [9.864, 8.007, 14.896], [8.493, 0.055, 18.864], [1.291, 6.98, 19.272], [6.148, 3.329, 15.119], [3.647, 3.659, 18.777], [7.764, 2.533, 15.512], [5.98, 6.81, 16.292], [6.862, 4.979, 17.278], [3.734, 6.478, 18.597], [4.298, 9.893, 16.612], [8.997, 7.934, 12.63], [0.582, 6.198, 16.201], [9.354, 6.029, 18.228], [1.958, 4.791, 17.414], [2.2, 1.93, 18.34]]}, "structure_after_r2SCAN": {"cell_angstrom": [10.5, 10.5, 30.0], "elements": "Si O Si Si Si O O O O Si O O Si O O O O O Si O O Si O O Si Si O Si O Si O O O O Si O O Si O Si O O O Si Si O Si Si Si O Si O O O Si O O O O O O O O Si O O O O O Si O O Hf O Hf O O O O O O Hf O O O Hf Hf O Hf O O Hf Hf Hf O O Hf O Hf O O Hf Hf Hf O Hf O O O Hf O O Hf Hf Hf O O O O O O Hf O O Hf O O O O O O O O O O Hf O O Hf Hf O O O O O Ce O O Nb O O Nb O O Nb O O O O O Nb Ce O O Ce O O O O Ce", "tags": "00001001110001000001110011011001110110111000011011000011100110111100100022121212221221212222211121112112212222112212212112211122222111111211111111111111111111111111111111", "positions_angstrom": [[8.664, 9.329, 6.406], [10.185, 8.838, 6.345], [7.684, 6.596, 6.259], [7.259, 2.282, 8.685], [8.946, 8.548, 11.189], [2.057, 10.131, 6.327], [5.978, 1.662, 7.891], [2.706, 5.538, 11.441], [4.429, 7.424, 12.094], [2.792, 2.377, 9.254], [9.453, 3.037, 5.412], [3.985, 9.291, 7.802], [4.941, 5.082, 6.432], [10.277, 0.164, 9.412], [10.035, 4.465, 7.661], [1.264, 8.725, 8.391], [8.048, 9.364, 7.926], [1.68, 3.224, 8.458], [7.469, 8.053, 8.726], [3.522, 9.769, 12.795], [3.58, 7.292, 9.625], [1.951, 9.887, 12.441], [6.226, 5.941, 5.916], [8.746, 0.332, 5.796], [5.261, 4.362, 9.353], [3.961, 6.405, 10.945], [8.416, 2.32, 7.57], [9.243, 0.845, 10.488], [4.155, 3.191, 9.492], [5.539, 1.998, 6.346], [4.389, 0.881, 6.075], [4.157, 6.912, 15.664], [0.533, 4.956, 10.15], [7.862, 1.405, 9.891], [3.386, 0.126, 7.117], [2.199, 1.991, 10.69], [9.193, 3.097, 15.766], [2.026, 5.938, 6.28], [8.853, 10.131, 11.496], [4.779, 9.022, 12.021], [6.748, 3.705, 9.266], [6.88, 1.986, 5.423], [7.811, 8.13, 5.658], [4.512, 8.522, 9.104], [0.859, 4.606, 8.575], [10.056, 1.992, 11.265], [1.076, 2.129, 11.836], [1.22, 8.806, 6.769], [1.18, 5.089, 11.662], [5.163, 5.366, 10.607], [9.922, 4.499, 6.032], [8.8, 5.603, 5.637], [1.813, 5.718, 7.881], [5.887, 7.891, 8.585], [10.501, 7.511, 13.416], [6.027, -0.627, 18.975], [6.175, 9.295, 12.733], [4.932, 5.23, 8.036], [3.539, 5.602, 5.814], [1.824, 9.691, 10.828], [0.494, 6.143, 12.699], [0.9, 5.006, 5.516], [4.776, 9.45, 10.426], [0.704, 9.353, 9.727], [7.734, 8.012, 10.305], [10.284, 8.188, 10.375], [4.967, 3.49, 6.122], [1.839, 7.519, 6.027], [4.388, 4.374, 16.342], [8.409, 1.913, 5.999], [7.998, 6.759, 7.874], [3.024, 1.074, 8.36], [6.34, 4.422, 23.1], [7.451, 2.672, 22.81], [4.651, 9.685, 20.466], [10.173, 9.67, 22.612], [0.831, 4.399, 21.036], [7.782, 0.923, 24.624], [3.577, 0.914, 20.519], [4.973, 0.92, 24.576], [10.172, 2.665, 22.608], [3.675, 9.669, 24.199], [3.394, 9.553, 18.749], [2.203, 9.669, 22.807], [7.453, 9.674, 22.81], [9.992, 2.596, 20.586], [1.088, 0.919, 23.089], [6.18, 4.326, 20.854], [1.09, 7.919, 23.092], [2.531, 7.92, 24.621], [2.53, 0.922, 24.615], [8.927, 2.669, 24.197], [1.09, 4.418, 23.09], [9.964, -0.794, 20.474], [6.064, 9.401, 15.722], [6.731, 6.037, 19.178], [6.34, 7.924, 23.098], [1.146, 3.641, 12.417], [10.095, 6.142, 20.451], [7.157, 1.241, 17.186], [4.924, 9.672, 22.616], [4.89, 6.14, 20.368], [10.557, 3.456, 17.234], [8.927, 9.672, 24.199], [7.784, 4.42, 24.626], [5.206, 2.671, 17.034], [10.225, 0.92, 24.568], [4.974, 4.421, 24.574], [2.202, 6.169, 22.808], [6.337, 0.923, 23.099], [3.486, 7.797, 20.45], [8.318, 0.388, 14.556], [3.676, 6.168, 24.2], [3.673, 2.669, 24.199], [7.244, 8.128, 18.955], [10.17, 6.168, 22.608], [4.974, 7.919, 24.571], [10.548, 7.819, 17.988], [2.53, 4.419, 24.62], [7.997, 7.369, 17.091], [6.097, 0.924, 20.969], [8.93, 6.17, 24.2], [7.784, 7.926, 24.625], [8.759, 0.938, 20.77], [4.739, 2.592, 20.566], [0.725, 0.938, 20.977], [4.922, 6.17, 22.615], [10.225, 4.418, 24.565], [4.922, 2.67, 22.616], [2.202, 2.671, 22.803], [10.226, 7.915, 24.568], [8.797, 7.667, 20.298], [0.763, 7.988, 20.924], [3.69, 4.444, 20.933], [0.974, -0.741, 19.109], [2.847, 5.734, 16.747], [8.81, 4.494, 20.612], [7.452, 6.173, 22.815], [7.419, 0.895, 19.258], [2.301, 4.381, 19.504], [0.857, 2.872, 19.151], [6.997, 6.77, 14.602], [8.763, 2.669, 18.829], [6.156, 2.63, 19.045], [0.796, 1.603, 16.983], [7.52, 8.789, 14.373], [1.376, 0.87, 12.832], [5.488, 7.699, 17.833], [7.45, 4.245, 19.202], [6.028, 7.951, 20.829], [4.044, 1.018, 16.924], [9.822, 6.719, 16.841], [1.07, 8.722, 13.178], [2.457, 7.686, 17.363], [1.984, 8.121, 19.166], [9.951, 7.55, 14.932], [8.576, -0.75, 18.907], [1.351, 6.177, 19.32], [6.163, 2.567, 15.167], [3.69, 2.873, 18.827], [7.814, 1.844, 15.56], [6.067, 6.048, 16.318], [6.917, 4.186, 17.312], [3.8, 5.686, 18.647], [4.325, 9.094, 16.717], [9.065, 7.843, 12.63], [0.665, 5.52, 16.163], [9.43, 5.228, 18.203], [1.993, 4.044, 17.438], [2.237, 1.126, 18.418]]}, "run_times": ["melt and quench of 2 cells with the learned potential PET-MAD, 64 runs (170 atoms): 2,594 to 6,460 s each on 4 vCPUs (AMD EPYC, Intel Xeon).", "r²SCAN relaxation, 128 runs (170 atoms): 470 to 13,228 s each on 16 vCPUs (AMD EPYC, Intel Xeon).", "HSE06 single point, 4 runs (170 atoms): 803 to 1,091 s each on 16 vCPUs (AMD EPYC)."]}